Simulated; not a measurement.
{"formula": "Cs2CaCd2Se4", "space_group": "C2/m", "property": "refractive index and optical absorption", "method": {"name": "r²SCAN+rVV10 by independent particles, moved to HSE06's gap, without excitons, local fields, phonons or spin–orbit coupling", "program": "dft", "known_error": "In our tests on 54 crystals with direct gaps over 1.2 eV, it missed the refractive index measured below the gap by 3% on average, while Abbe numbers were about a quarter too high, and absorption near the edge was often only half the measured."}, "notes": ["The onsets share the error of HSE06's gap. In our tests on 150 semiconductors to which it gave 1 to 4 eV, HSE06 missed the measured gap by 0.3 eV on average, and was up to about 1 eV too narrow in ionic ones.", "The remaining notes are on the crystal's structure and ground state.", "The gap in r²SCAN+rVV10 is typically 20 to 30% too narrow, by our tests."], "caution": "Some of these results are doubtful; see the notes after them.", "structure": {"cell": {"a": 16.371, "b": 4.352, "c": 8.369, "beta": 107.91}, "sites": [["Cs", "4i", 0.1268, 0, 0.5479], ["Ca", "2a", 0, 0, 0], ["Cd", "4i", 0.3313, 0, 0.0244], ["Se", "4i", 0.2024, 0, 0.1742], ["Se", "4i", 0.485, 0, 0.2305]], "relaxed_in": "r²SCAN+rVV10", "starting_structure": "a calculated one from the Alexandria database"}, "values": {"refractive_index_at_long_wavelengths": 2.22, "electronic_permittivity": 4.94, "refractive_index_at_589_nm": 2.36, "refractive_index_at_589_nm_by_polarisation": {"at 3° from c": 2.32, "along b": 2.36, "nearly perpendicular to the bc plane": 2.4}, "birefringence_at_long_wavelengths": 0.07, "birefringence_at_589_nm": 0.086, "abbe_number": null, "onset_of_direct_absorption_at_1_per_μm_eV": 2.65, "onset_above_band_gap_eV": 0.13, "onset_of_direct_absorption_at_10_per_μm_eV": 3.99, "direct_absorption_at_589_nm_per_μm": 0, "efficiency_of_an_ideal_solar_cell_0.5_μm_thick_by_direct_absorption_percent": 9.7}, "ground_state": {"method": "r²SCAN+rVV10", "program": "dft", "energy_above_hull_meV_per_atom": 7, "magnetic_order": "none"}, "notes_on_the_results": {"notes": ["Every transition is moved up by 0.49 eV, which makes the least direct gap 2.52 eV, as in HSE06. That is also its band gap.", "The transition across r²SCAN+rVV10's least direct gap, at Γ, is allowed: its Kane energy 2|p|²/m is 1.59 eV, as a mean over polarisations. Another strong transition lies only 0.13 eV higher, and isn't counted.", "Some polarisation reaches 1 per μm at 2.54 eV, and at 2.92 eV all of them do, a spread of 0.38 eV. The first polarisation lies at 26° from c and the last at 54° from a, 80° apart.", "Up to 10 eV, the mean ε₂, smoothed by 0.1 eV, has a peak of 7.9 at 5.9 eV.", "The mean index rises by 0.1533 from 656 to 486 nm, for an Abbe number of 8.9, which doesn't count, since the crystal absorbs at or near those wavelengths.", "Sunlight (AM1.5G) offers 6.0 mA/cm² above the band gap of 2.52 eV, of which a film 500 nm thick on a mirror, with no reflection at its front, absorbs 4.8. With only the radiative loss of a perfect absorber with that gap, a film's efficiency would be 9.7%.", "Spin–orbit coupling, which is left out, narrows the band gap by 0.08 eV, and may move the onsets by as much."]}, "run_times": {"this_property": ["HSE06 single point with band energies (9 atoms, 36 k-points, bands at 2 k-points): 11 s on 16 vCPUs (AMD EPYC).", "r²SCAN+rVV10 single point with independent-particle optics (9 atoms, 80 k-points, 121 bands, k·p interpolation between the k-points): 63 s on 4 vCPUs (Intel Xeon).", "r²SCAN+rVV10 single point with independent-particle optics (9 atoms, 80 k-points, 1 k-point for the optics, 23 empty bands): 40 s on 4 vCPUs (Intel Xeon).", "Together these used 9.8 vCPU-minutes."]}}